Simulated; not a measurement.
{"formula": "YbBi2O4Cl", "space_group": "P4/mmm", "property": "phonon spectrum", "method": {"name": "harmonic phonons by finite displacements in r²SCAN", "program": "The DFT code for the forces and phonopy 4.13 for the interpolation, with our own scripts for the force constants and sums", "known_error": "In our tests of r²SCAN on magnetic insulators, mostly with a U, the highest optical frequency at Γ, without any longitudinal shift, was typically 1% from the measured one and at worst 35% (17 crystals), and the entropy, which lacks the spins' part, up to 22% too low (4)."}, "notes": ["The force constants are from frozen waves at 8 distinct wavevectors, on a superlattice that is at least 7 Å across.", "Its magnetic state has less symmetry than its space group, as has any distortion that comes with it, which can split modes, and where it makes two kinds of one named point, the softer is listed.", "The LO–TO splitting is from Born charges and ε∞ found by perturbation theory with PBEsol+U, on the crystal as relaxed in PBEsol+U, with a U of 5.4 eV on Yb, so the longitudinal modes and the highest frequency are less sure than the rest.", "The sums over the modes are given whether or not the crystal survives to each temperature, and leave out anharmonicity, thermal expansion and the spins' part.", "An instability between the calculated wavevectors could be missed, as could a weak one to a uniform strain.", "The Debye temperature is that of a Debye spectrum with the same mean frequency, and can lie far from the usual one, which rests on the sound waves.", "Wavevectors q are in the reciprocal axes of the conventional cell.", "The vibrations are calculated without spin–orbit coupling, which can shift them with such heavy atoms.", "The remaining notes are on the crystal's structure and ground state.", "r²SCAN binds trivalent Yb too weakly, by about 0.6 eV for each Yb atom beyond its usual error, and divalent YbCl₂ by 0.4, in our tests against measurement. It also puts Yb's filled 4f levels too high, which narrows the gap of a compound of divalent Yb or closes it.", "Beside the open 4f shell of trivalent Ce, Eu or Yb, the gap in r²SCAN usually opens at the 4f levels, and was 4 to 8 times too narrow in our tests on five oxides.", "With spin–orbit coupling a gap in r²SCAN is usually too narrow, so it needn't be nearer the real one than the gap without.", "r²SCAN can choose the wrong magnetic order, or give one to a crystal that really has none."], "caution": "Some of these results are doubtful; see the notes after them.", "values": {"has_imaginary_modes": false, "highest_frequency_cm-1": 599, "optical_frequencies_at_gamma_cm-1": [58, 58, 99, 99, 108, 109, 109, 127, 190, 280, 280, 284, 285, 320, 432, 436, 471, 471, 477, 477, 552], "frequencies_at_zone_boundary_cm-1": {"Z": [22, 22, 43, 54, 54, 99, 99, 107, 107, 109, 171, 188, 281, 281, 284, 285, 321, 436, 471, 471, 477, 477, 523, 552], "X": [71, 73, 77, 93, 100, 104, 107, 113, 133, 148, 166, 166, 264, 378, 378, 392, 396, 406, 409, 440, 462, 492, 497, 528], "R": [72, 72, 83, 89, 101, 105, 106, 113, 132, 139, 164, 171, 265, 378, 379, 392, 396, 406, 410, 440, 461, 492, 501, 524], "M": [100, 101, 112, 114, 117, 131, 132, 132, 136, 136, 178, 178, 188, 242, 253, 274, 286, 286, 401, 401, 475, 538, 568, 599], "A": [101, 101, 115, 116, 122, 122, 128, 128, 138, 138, 177, 177, 188, 242, 253, 274, 287, 287, 401, 401, 477, 536, 577, 591]}, "dispersion_cm-1": {"(ζ, 0, 0)": {"ζ = 0": [0, 0, 0, 58, 58, 99, 108, 109, 109, 125, 127, 190, 280, 280, 284, 320, 416, 432, 436, 471, 471, 477, 539, 552], "ζ = 1/8": [20, 34, 48, 61, 72, 101, 105, 109, 111, 127, 132, 178, 293, 295, 296, 322, 419, 423, 438, 467, 474, 478, 542, 549], "ζ = 1/4*": [30, 57, 66, 88, 100, 104, 109, 110, 114, 135, 149, 172, 304, 324, 325, 345, 405, 410, 452, 455, 465, 480, 513, 541], "ζ = 3/8*": [59, 69, 70, 94, 104, 107, 109, 112, 129, 142, 161, 166, 278, 360, 364, 370, 395, 407, 434, 451, 461, 491, 497, 532], "ζ = 1/2": [71, 73, 77, 93, 100, 104, 107, 113, 133, 148, 166, 166, 264, 378, 378, 392, 396, 406, 409, 440, 462, 492, 497, 528]}, "(ζ, ζ, 0)": {"ζ = 0": [0, 0, 0, 58, 58, 99, 108, 109, 109, 125, 127, 190, 280, 280, 284, 320, 416, 432, 436, 471, 471, 477, 539, 552], "ζ = 1/8*": [8, 40, 72, 74, 81, 102, 105, 110, 120, 133, 136, 179, 278, 283, 317, 341, 413, 434, 434, 449, 458, 487, 527, 557], "ζ = 1/4*": [51, 71, 94, 100, 107, 111, 117, 118, 142, 146, 151, 161, 262, 277, 307, 356, 383, 395, 429, 432, 455, 505, 524, 576], "ζ = 3/8*": [89, 92, 97, 113, 115, 125, 127, 128, 138, 147, 169, 170, 223, 265, 288, 293, 309, 315, 411, 421, 466, 526, 556, 593], "ζ = 1/2": [100, 101, 112, 114, 117, 131, 132, 132, 136, 136, 178, 178, 188, 242, 253, 274, 286, 286, 401, 401, 475, 538, 568, 599]}, "(0, 0, ζ)": {"ζ = 0": [0, 0, 0, 58, 58, 99, 99, 109, 109, 127, 157, 190, 280, 280, 284, 285, 320, 436, 471, 471, 477, 477, 520, 552], "ζ = 1/8*": [8, 8, 15, 57, 57, 99, 99, 109, 109, 124, 160, 190, 280, 280, 284, 285, 320, 436, 471, 471, 477, 477, 520, 552], "ζ = 1/4*": [15, 15, 29, 56, 56, 99, 99, 108, 108, 118, 165, 189, 280, 281, 284, 285, 320, 436, 471, 471, 477, 477, 521, 552], "ζ = 3/8*": [20, 20, 39, 54, 54, 99, 99, 108, 108, 112, 169, 188, 281, 281, 284, 285, 321, 436, 471, 471, 477, 477, 523, 552], "ζ = 1/2": [22, 22, 43, 54, 54, 99, 99, 107, 107, 109, 171, 188, 281, 281, 284, 285, 321, 436, 471, 471, 477, 477, 523, 552]}}, "density_of_states": {"bin_width_cm-1": 40, "percent_of_modes": [1, 7, 22, 13, 6, 1, 4, 8, 4, 5, 9, 7, 5, 5, 2]}, "mean_frequency_cm-1": 260, "mean_frequency_by_element_cm-1": {"Yb": 126, "Bi": 116, "O": 401, "Cl": 121}, "debye_temperature_of_the_mean_frequency_K": 499, "widest_gap_cm-1": 0, "zero_point_energy_meV_per_atom": 48.4, "vibrational_free_energy_meV_per_atom": {"50 K": 48, "100 K": 45, "200 K": 30, "298 K": 6, "600 K": -107, "1000 K": -314}, "vibrational_entropy_J_per_K_mol_atoms": {"50 K": 3.0, "100 K": 9.0, "200 K": 19.4, "298 K": 27.3, "600 K": 43.2, "1000 K": 55.6}, "isochoric_heat_capacity_J_per_K_mol_atoms": {"50 K": 5.9, "100 K": 11.6, "200 K": 18.2, "298 K": 21.2, "600 K": 23.9, "1000 K": 24.5}, "isochoric_specific_heat_at_298_K_J_per_g_K": 0.246, "mean_on_site_force_constant_N_per_m": {"Yb": 193, "Bi": 222, "O": 162, "Cl": 32}, "rms_displacement_along_one_axis_at_298_K_Å": null, "rms_displacement_along_one_axis_at_0_K_Å": null, "rms_displacement_by_axis_at_298_K_Å": null}, "structure": {"cell": {"a": 3.835, "c": 8.955}, "sites": [["Yb", "1a", 0, 0, 0], ["Bi", "2h", 0.5, 0.5, 0.2762], ["O", "4i", 0, 0.5, 0.1511], ["Cl", "1b", 0, 0, 0.5]], "relaxed_in": "r²SCAN", "starting_structure": "a measured one from the Crystallography Open Database"}, "ground_state": {"method": "r²SCAN", "program": "dft", "energy_above_hull_meV_per_atom": 0, "magnetic_order": "antiferromagnetic"}, "notes_on_the_results": {"notes": ["No mode is imaginary at the wavevectors that were calculated. Between them the interpolation dips to 10i cm⁻¹ in a few modes, which is probably its own error. Calculated directly at q = (1/8, 0, 0), where it gave 9i, the lowest mode is 20 cm⁻¹.", "The optical frequencies at Γ are without the shift of the longitudinal modes, which takes none above the highest.", "The zone's boundary is listed only where a wave doubles the cell. The softest mode there has 66% of its kinetic energy on Bi and 25% on Yb, and moves the atoms mostly perpendicular to c.", "The spectrum has no gap wider than 6 cm⁻¹.", "The displacements are unsettled and may be far off, and the sums at 50 to 200 K are less sure than the rest, since they rest on the longest waves, which the interpolation makes too soft.", "The forces are those of its calculated antiferromagnetic order at 0 K.", "The dispersion's lines are in the reciprocal axes of the conventional cell, and run from Γ up to the wave that doubles the primitive cell. A point with * is interpolated, which is least sure for the lowest branches, and can make a real mode imaginary. At ζ = 0 the longitudinal modes have their shift for that direction. On a superlattice under 10 Å across, a low mode with * can be off by half or more, as one was in our test of HfVGe. The moments make some equivalent directions unlike. Each line is only one of those, and its indices don't say which. Here the interpolation may well make the lowest modes too soft."]}, "run_times": {"this_property": ["r²SCAN single point, 40 runs (spin-polarised): from 32 s (16 atoms, 192 k-points) to 11 min (32 atoms, 120 k-points) on 16 vCPUs, summing to 3.3 h.", "r²SCAN single point, 5 runs (spin-polarised): from 28 min (32 atoms, 120 k-points) to 41 min (128 atoms, 24 k-points) on 32 vCPUs (AMD EPYC), summing to 2.7 h.", "PBEsol+U single point, 4 runs (16 atoms, spin-polarised): from 9 s (24 k-points, light settings) to 35 s (40 k-points) on 4 vCPUs (AMD EPYC), summing to 81 s.", "PBEsol+U search for the lowest filling of the orbitals, 2 runs (16 atoms, spin-polarised, light settings): 14 s (12 k-points) and 23 s (8 k-points) on 4 vCPUs (AMD EPYC).", "PBEsol+U relaxation (16 atoms, 40 k-points, spin-polarised, 8 steps): 89 s on 4 vCPUs (AMD EPYC).", "PBEsol+U relaxation (16 atoms, 160 k-points, spin-polarised, 2 steps): 32 s on 16 vCPUs (AMD EPYC).", "PBEsol+U single point with band energies, 2 runs (16 atoms, 160 k-points, spin-polarised): 18 s (bands at 27 k-points) and 23 s (bands at 64 k-points) on 16 vCPUs (AMD EPYC).", "PBEsol+U DFPT permittivity and Born charges with their ground state (16 atoms, 84 k-points, 504-point k-mesh for the field's response in a reduced basis, spin-polarised): 6.3 min on 16 vCPUs (AMD EPYC).", "phonopy, phonon spectrum and thermal properties from given force constants (8 atoms): 2 s on 4 vCPUs (AMD EPYC).", "r²SCAN single point, with its SCF unconverged, 2 runs (128 atoms, 24 k-points, spin-polarised): 62 to 90 min each on 32 vCPUs (AMD EPYC).", "phonopy, phonon density of states from given force constants (8 atoms): 2 s on 4 vCPUs (AMD EPYC).", "phonopy, phonon dispersion from given force constants (8 atoms): 2 s on 4 vCPUs (AMD EPYC).", "Together these used 223 vCPU-hours."]}}